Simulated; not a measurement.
{"property": "XPS core-level shifts at a defect", "host": "β-Si₃N₄", "formula": "Si3N4", "space_group": "P6_3/m", "defect": "C on a site of Si next to a vacancy of N", "symbol": "C_Si–v_N(+3)", "charge": 3, "series": ["Core-level shifts of C in β-Si₃N₄", "Core-level shifts of the host's atoms around a guest on a site of Si next to a vacancy of N in β-Si₃N₄"], "method": "Every value is calculated by DFT, and not measured, in the plane-wave PAW program VASP 6.6.1. The cell has 168 sites, on a lattice from r²SCAN in our DFT code, with one mean-value k-point, a cutoff of 410 eV and the PAW files C, N and Si_GW. The start is the lowest state of this charge in an earlier search of many sites, shapes and spins, in r²SCAN and HSE06. Its relaxation is in the meta-GGA r²SCAN, as a closed shell. That state's bonds, charges and core levels are used to choose at most three atoms, within 5.5 Å of the defect. On that structure, r²SCAN, the screened hybrid HSE06 and the GGA PBEsol give each one's binding energy as the difference of two total energies (ΔSCF), without and with a whole core hole. Its electron leaves the cell, the valence electrons relax, and the atoms and the other core electrons are held. The hole has no spin, and there is no spin–orbit coupling. Such an energy holds a constant of the PAW file, so only its shift is given, from a reference in the same supercell. Our own code aligns each cell with the perfect one by its far atoms' core levels, and takes out the potential of a charged defect's images, as Kumagai and Oba's point charges (Phys. Rev. B 89, 195205) in the crystal's calculated static permittivity. Bader charges are from critic2, with the smooth valence density summed in the whole density's basins, so they can differ from all-electron ones. The warm-ups start from neutral atoms' density, which in a charged cell draws a harmless warning from VASP's mixer (BRMIX).", "definitions": "A positive shift is to a higher binding energy. It's that between two peaks of one sample, with one Fermi level, in the limit of few defects. A defect that moves the Fermi level also moves all the peaks together, which isn't counted. A charged defect's own potential is counted, with no screening by free carriers or by a nearby defect of the other sign. The initial-state part is from the Kohn–Sham core level in the ground state, and the screening part is the rest, which is negative where the electrons screen the hole better than at the reference. The final state is the one that an SCF with a closed shell reached, and there are no satellites, widths or intensities. Few atoms lie beside a dilute defect, so a shift doesn't show that its peak could be seen. A small v is a vacancy.", "lab_check": "This method missed its lab check, whose mark was a mean miss of 25%. On 36 shifts of a host's atom with one or two known bonds changed, r²SCAN's mean miss was 0.63 eV, or 56% of the measured shifts' mean size (59% in HSE06 and 52% in PBEsol). Of the 34 that were measured at 0.3 eV or more, it gave 33 the right sign and 1 almost no shift, but it gave the smaller shift of Si–H in silicon the wrong sign. All are lines of O, C, Si, Ge or As, so no metal's line was checked, and none was measured at a lone defect in a bulk crystal. They are of the same bond at a surface, at an interface or in a film, where its strain, screening and charge differ. Our shift was too large in 13 of the 14 where our defect was charged (mostly O–H), and too small in 15 of the 22 where it was neutral. On 6 shifts between two forms of a guest, mostly in heavily doped or implanted samples, r²SCAN's mean miss was 2.55 eV (89%), with every sign right. Most of that miss is from two shifts in SiO₂ between forms of opposite charge, which it made about 2.5 times too large.", "known_error": "In our tests in r²SCAN, a cell about twice as large moved 35 shifts at 16 charged defects by a mean 0.02 eV (1.5% of their mean size) and at most 0.08, and 12 shifts at 6 neutral ones by a mean 0.04 eV (6%) and at most 0.15, at a deep defect in silicon. A cutoff of 600 eV with harder PAW files for the light elements moved 20 shifts by a mean 0.01 eV (0.7%). Like atoms' core levels in the perfect cells differ by up to 0.04 eV, and mostly by under 0.01, so a shift of under 0.1 eV means little. Searching 61 defects again, with three times the random moves, found a lower state at 7 of their 183 stable charges (4%).", "notes": ["In our tests on a few gas molecules, the frozen core of this PAW file for Si made Si 2p shifts about 10% larger than all-electron ΔSCF's in PySCF with bonds to F or Cl, and about 20% with bonds to O."], "lines": [{"line": "C 1s", "atom": "C1", "which": "the defect's own C", "neighbours_in_r²SCAN": "3 N at 1.38 to 1.40 Å", "Bader_charge_in_r²SCAN_e": 1.56, "against": "the line of C_Si(0) in the same crystal", "note": "With the hole the lowest empty level lies only 0.14 eV in r²SCAN and 0.11 eV in PBEsol above the highest filled one, at this k-point, and the far atoms feel only part of the charge that they do of a hole in the perfect crystal (65% in r²SCAN and 64% in PBEsol). So some charge may have fallen towards that hole, or another final state may lie close by, and this shift is less sure.", "shift_eV": {"r²SCAN": 0.82, "HSE06": 1.04, "PBEsol": 0.62}, "agreement_between_methods": "The three methods agree on the sign. They span 0.42 eV, or 51% of their mean size.", "parts_in_r²SCAN_eV": {"initial_state": 0.95, "screening": -0.13}, "alignment_and_images_included_in_r²SCAN_eV": 1.22, "reference_sites_in_r²SCAN": [{"neighbours": "4 N at 1.52 to 1.54 Å", "Bader_charge_e": 1.2}]}, {"line": "N 1s", "atom": "N3", "which": "the N whose bonds the defect changes most, or one of several such, which is on or near a site of its own, 1.4 Å from the nearest part of the defect", "neighbours_in_r²SCAN": "1 C at 1.40 Å and 2 Si at 1.82 to 1.84 Å", "Bader_charge_in_r²SCAN_e": -1.81, "against": "the line of N on the same kind of site in the perfect crystal", "shift_eV": {"r²SCAN": 2.64, "HSE06": 2.67, "PBEsol": 2.54}, "shift_from_the_mean_line_of_all_its_sites_eV": {"r²SCAN": 2.74, "HSE06": 2.77, "PBEsol": 2.63}, "agreement_between_methods": "The three methods agree on the sign. They span 0.13 eV, or 5% of their mean size.", "parts_in_r²SCAN_eV": {"initial_state": 2.85, "screening": -0.21}, "alignment_and_images_included_in_r²SCAN_eV": 1.13, "reference_sites_in_r²SCAN": [{"is_this_atom's": true, "share": 0.75, "neighbours": "3 Si at 1.73 to 1.74 Å", "Bader_charge_e": -2.31, "shift_from_the_mean_eV": 0.1}, {"share": 0.25, "neighbours": "3 Si at 1.73 Å", "Bader_charge_e": -2.31, "shift_from_the_mean_eV": -0.3}]}, {"line": "Si 2p", "atom": "Si5", "which": "the Si whose bonds the defect changes most, or one of several such, which is on or near a site of its own, 2.4 Å from the nearest part of the defect", "neighbours_in_r²SCAN": "3 N at 1.65 to 1.66 Å", "Bader_charge_in_r²SCAN_e": 2.96, "against": "the line of Si in the perfect crystal", "shift_eV": {"r²SCAN": 2.04, "HSE06": 2.18, "PBEsol": 1.98}, "agreement_between_methods": "The three methods agree on the sign. They span 0.20 eV, or 10% of their mean size.", "parts_in_r²SCAN_eV": {"initial_state": 2.14, "screening": -0.1}, "alignment_and_images_included_in_r²SCAN_eV": 1.08, "reference_sites_in_r²SCAN": [{"neighbours": "4 N at 1.73 to 1.74 Å", "Bader_charge_e": 3.08}]}], "structure_in_r²SCAN": {"shape": "One C lies 0.67 Å from a 4-fold site of Si, with 3 N at 1.38 to 1.40 Å. A 3-fold site of N is empty, 2.40 Å from the C. The empty site of N is of kind 2 of 2, which has 3 Si at 1.73 Å in the perfect crystal.", "largest_force_eV_per_Å": 0.02, "triplet_above_the_closed_shell_at_this_structure_and_k_point_eV": 3.26, "nearest_and_most_shifted_atoms": {"columns": "atom, x, y and z (Å from the defect's middle), Bader charge (e), and initial-state shift (eV; C 1s, N 1s and Si 2p) from its own site in the perfect crystal, or for one of the defect's own atoms from its reference", "rows": ["C1 -0.087 -1.194 0.000 +1.56 +0.95", "N2 1.291 -1.258 -0.001 -1.83 +3.12", "N3 -0.778 -1.171 -1.218 -1.81 +2.85", "N4 -0.777 -1.172 1.219 -1.81 +2.85", "Si5 2.289 2.166 -0.005 +2.96 +2.14", "Si6 -1.854 2.627 0.003 +2.96 +2.12", "N7 0.086 1.184 -2.709 -2.30 +1.70", "N8 0.083 1.183 2.711 -2.30 +1.69", "Si9 -2.338 -2.086 1.407 +3.08 +1.43", "Si10 -2.341 -2.085 -1.406 +3.08 +1.43", "N11 -2.739 1.229 0.001 -2.29 +2.17", "N12 1.523 3.632 -0.009 -2.29 +2.17", "Si13 2.285 -1.699 1.467 +3.08 +1.51", "Si14 2.286 -1.701 -1.469 +3.08 +1.52", "Si15 -0.076 -0.545 -2.796 +3.07 +1.73", "Si16 -0.076 -0.546 2.798 +3.07 +1.73", "N17 2.587 1.450 1.463 -2.30 +1.94"]}, "references": {"C_Si(0)": "One C lies on a 4-fold site of Si, with 4 N at 1.52 to 1.54 Å."}, "primitive_cell_Å": ["0.0000 0.0000 -2.9061", "3.8027 -6.5865 0.0000", "-7.6055 0.0000 0.0000"], "supercell_matrix": [[0, 2, 1], [0, 1, -1], [-4, -1, 0]], "nearest_image_Å": 13.2}, "run_times": ["r²SCAN relaxation in VASP, with core levels and a triplet's single point (167 atoms): 971 s on 16 vCPUs (AMD EPYC).", "r²SCAN relaxation of the perfect cell in VASP, with core levels and Bader charges (168 atoms): 447 s on 16 vCPUs (AMD EPYC).", "r²SCAN relaxation in VASP, with core levels, a triplet's single point and Bader charges (168 atoms): 821 s on 16 vCPUs (AMD EPYC).", "r²SCAN single point in VASP, and its Bader charges in critic2, 3 runs (167 to 168 atoms): 226 to 265 s each on 16 vCPUs (AMD EPYC).", "r²SCAN single points without a core hole and with each, in VASP, from a semilocal warm-up, 4 runs (167 to 168 atoms): 382 to 1,404 s each on 16 vCPUs (AMD EPYC).", "HSE06 single point without a core hole, in VASP, from a semilocal warm-up, 3 runs (167 to 168 atoms): 560 to 839 s each on 16 vCPUs (AMD EPYC, Intel Xeon).", "HSE06 single point with a core hole, in VASP, from a semilocal warm-up, 7 runs (167 to 168 atoms): 758 to 1,046 s each on 16 vCPUs (AMD EPYC, Intel Xeon).", "PBEsol single points without a core hole and with each, in VASP, from a semilocal warm-up, 4 runs (167 to 168 atoms): 148 to 607 s each on 16 vCPUs (AMD EPYC, Intel Xeon).", "PBEsol single point without a core hole, in VASP, from a semilocal warm-up (168 atoms): 168 s on 16 vCPUs (AMD EPYC)."]}